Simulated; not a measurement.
{"formula": "ZnGaAsS", "space_group": "R3m", "property": "self-trapping of a carrier as a small polaron", "of": {"carrier": "electron"}, "method": {"name": "r²SCAN supercell at one k-point, searched from several distortions in PBEsol, with the carrier's self-interaction avoided by taking its energy from an orbital of the distorted, neutral cell and its forces from a run with a twentieth of it", "program": "VASP 6.6.1, with our DFT code for the permittivities", "known_error": "In 34 cases in oxides and halides, of which only three were free holes, it agreed with measurement on whether a carrier traps itself."}, "notes": ["A starting distortion around a single atom was calculated for Ga and Zn, and for no other element.", "The remaining notes are on the crystal's structure and ground state.", "The gap in r²SCAN is typically 20 to 30% too narrow, by our tests."], "values": {"trapping_energy_eV": 0.0}, "structure": {"cell": {"a": 3.922, "c": 19.163}, "sites": [["Zn", "3a", 0, 0, 0], ["Ga", "3a", 0, 0, 0.4974], ["As", "3a", 0, 0, 0.8732], ["S", "3a", 0, 0, 0.3748]], "relaxed_in": "r²SCAN", "starting_structure": "a calculated one, made by putting other elements into a structure from the Materials Project or the Crystallography Open Database and relaxing it with the learned potential PET-OMat"}, "ground_state": {"method": "r²SCAN", "program": "our DFT code", "energy_above_hull_meV_per_atom": 40, "magnetic_order": "none"}, "notes_on_the_results": {"notes": ["The supercell has 48 atoms, and its images lie 10.4 Å apart. In that cell, at one mean-value k-point, away from Γ, VASP relaxed three starting distortions with PBEsol, in which none bound the electron, and then the likeliest of them with r²SCAN. In r²SCAN, at that k-point, the undistorted cell's lowest empty orbital is 40% on Zn, 36% on S, 14% on As and 10% on Ga, counting only what lies within spheres about the atoms, which would miss much of it if it is s-like.", "No self-trapped electron was found. From the likeliest starting structure it spread too far to count as localised in both functionals, even when the forces that it exerts on the atoms were artificially increased. So the trapping energy is given as 0. A large polaron, wider than the cell, isn't ruled out."]}, "run_times": {"this_property": ["Our DFT code, r²SCAN single point (4 atoms, 108 k-points): 7 s on 4 vCPUs (Intel Xeon).", "Our DFT code, r²SCAN DFPT Γ-point phonons, permittivity and Born charges with their ground state (4 atoms, 256 k-points, 864-point k-mesh for the density and further k-points of its own for the field's response): 91 s on 4 vCPUs (AMD EPYC)."]}}